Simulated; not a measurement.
{"formula": "MnNi2PdN", "space_group": "P4/mmm", "property": "electric field gradients and quadrupole couplings", "method": {"name": "r²SCAN", "program": "our DFT code", "known_error": "In our tests on 74 crystals, none a known magnet or with a U, 83 quadrupole couplings lay typically 10% from the measured ones, but small ones can be far off, and in four salts with nearly degenerate d orbitals Fe's Mössbauer splittings were mostly 1.6 to 3 times too large."}, "notes": ["The gradients are for atoms at rest. Vzz is the tensor's principal value of largest size. A coupling is the size of eQVzz/h, for the isotope's tabulated quadrupole moment Q (Stone, IAEA, INDC(NDS)-0833, 2021).", "The gradient at Ni is less sure than the known error says. In our repeats of gradients over 0.3 × 10²¹ V/m² that passed our other checks, our DFT code's and VASP's sizes differed by over a quarter at 17 of 48 sites of Ni and 12 of 44 of Ir, against 4% of all others.", "The gradients are those of the magnetic state, whose order, uneven filling of the orbitals or slight distortion can give a site a gradient or an asymmetry that the structure's symmetry forbids. Where it makes a site's atoms differ, the largest is given. An NQR line leaves out the hyperfine field of that order, which would split it.", "The remaining notes are on the crystal's structure and ground state.", "r²SCAN can give a metal moments that are too large, or that the real one lacks, and can choose the wrong order."], "caution": "Some of these results are doubtful; see the notes after them.", "values": {"sites": {"Mn": {"Vzz_1e21_V_per_m2": -6.64, "asymmetry": 0.0, "Vzz_axis": "along c (towards a neighbouring N)", "isotope": "55Mn", "quadrupole_coupling_size_MHz": 53.0, "highest_NQR_line_MHz": 15.9}, "Ni": {"Vzz_1e21_V_per_m2": 2.94, "asymmetry": 0.53, "isotope": "61Ni", "quadrupole_coupling_size_MHz": 11.5, "highest_NQR_line_MHz": 6.03}, "Pd": {"Vzz_1e21_V_per_m2": null}, "N": {"Vzz_1e21_V_per_m2": -1.59, "asymmetry": 0.0, "isotope": "14N", "quadrupole_coupling_size_MHz": 0.787, "highest_NQR_line_MHz": 0.59}}}, "structure": {"cell": {"a": 3.784, "c": 3.939}, "sites": [["Mn", "1a", 0, 0, 0], ["Ni", "2e", 0, 0.5, 0.5], ["Pd", "1c", 0.5, 0.5, 0], ["N", "1b", 0, 0, 0.5]], "relaxed_in": "r²SCAN", "starting_structure": "a calculated one from the Alexandria database"}, "ground_state": {"method": "r²SCAN", "program": "our DFT code", "energy_above_hull_meV_per_atom": 0, "magnetic_order": "ferromagnetic", "kind_of_order_is_decided_in_this_method": false}, "notes_on_the_results": {"notes": ["In 10²¹ V/m², Vzz comes out as −2.04 (asymmetry 0.00) at Pd. That isn't given as a value, since it's what is left of large parts that cancel, on which our codes have disagreed.", "By Löwdin's projections, Mn's d orbitals hold 5.49 electrons, and dxy + dx²−y² − (dxz + dyz)/2 − dz² is +0.06, with z along the axis of Vzz. These counts move charge from anions to cations, so they compare only between sites with like neighbours, and to about 0.03 electron. A positive imbalance makes Vzz more positive, but uneven p orbitals, which aren't counted, often outweigh it.", "At Ni and N, a coarser mesh of k-points may change the gradient by up to a quarter, or by 0.04 × 10²¹ V/m² where it is small.", "The remaining notes are on the crystal's structure and ground state.", "The magnetic order is undecided, since the lowest states are too close to rank with confidence."]}, "run_times": {"this_property": ["Our DFT code, r²SCAN single point with electric field gradients (5 atoms, 6,750 k-points, spin-polarised): 45 s on 16 vCPUs (AMD EPYC).", "Our DFT code, r²SCAN single point with electric field gradients (5 atoms, 3,168 k-points, spin-polarised): 69 s on 4 vCPUs (AMD EPYC).", "Our DFT code, r²SCAN single point (5 atoms, 1,792 k-points, spin-polarised): 74 s on 4 vCPUs (AMD EPYC).", "Together these used 22 vCPU-minutes."]}}